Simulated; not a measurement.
{"subject": "Diffusion of one Au adatom at an A step (with a square microfacet) of Cu(111)", "series": ["Adatoms at an A step (with a square microfacet) of Cu(111), in which the adatom changes", "Au adatoms at an A step (with a square microfacet) of metals' close-packed faces, in which the substrate's metal changes"], "substrate": "The cell has Cu₈₀ and one adatom, in 10.07 × 10.38 Å at 90°, and is 23.7 Å high. It was cut from the fcc crystal (a = 3.561 Å in r²SCAN+rVV10), with close-packed rows along x, and its lowest 40 atoms are held. The slab is the vicinal (3 2 2) face, whose straight steps have no kinks and lie only four or five rows apart. The clean slab was relaxed in each semilocal method, also from one random shake, which found nothing lower by over 0.02 eV. No other reconstruction was tried, whatever the real face does.", "method": {"r²SCAN+rVV10": "Plane-wave PAW in the DFT code, with a cutoff of 450 eV (the middle of a smooth one), 3 × 3 k-points centred on Γ, Gaussian smearing of 0.15 eV extrapolated to zero, and a dipole correction. Sites and saddles were run without spin, unless a test of each found a lower magnetic state. Each site and saddle is converged to 0.03 eV/Å on DFT's own forces, and each saddle's DFT curvature along its path is negative or nearly zero, unless a doubt says otherwise. Forces had an SCF tolerance of 1e-6 eV an atom, which is looser than the default. Each energy had the default, and the program's search for lower electronic states.", "PBEsol": "Converged in the same way at its own lattice constant (+0.1%), with a cutoff of 420 eV. Its points began at r²SCAN+rVV10's, and it had no search of its own for other sites or paths.", "RPBE": "Converged in the same way at its own lattice constant (+3.2%), with a cutoff of 420 eV. Its points began at r²SCAN+rVV10's, and it had no search of its own for other sites or paths.", "search": "The learned potential PET-MAD-S v1.6.0, corrected to this case's 24 r²SCAN+rVV10 points, proposed the structures. From 18 unlike places it found 6 sites and traced 3 paths between sites, and 3 exchanges with one surface atom, of which DFT followed the lowest if it came within about 0.6 eV of the hops. Every energy here is DFT's, but which sites a saddle joins, and the stability of each point in other directions, rest on that corrected potential.", "left_out": "The energies have no zero-point or thermal part, and no spin–orbit coupling. The cell is neutral, and the surface has no defects but those named."}, "known_errors": ["Against 5 measured barriers along steps, r²SCAN+rVV10's median error is 35% (0.27 eV), and against 10 measured Ehrlich–Schwoebel barriers it is 0.15 eV (120% of their mean size), with 0.68 eV the worst. PBEsol's are 39% and 136%, and RPBE's 30% and 98%. Always guessing the median measured value would err by 18% and 0.05 eV (44%), so both miss our marks. It was noticed afterwards that one measured descent probably counts from a trap at the step's brink. Counted so, r²SCAN+rVV10's median error falls to 0.10 eV (85%), which still misses. Real steps have kinks, at which descent can be easier. On flat faces, mostly of metals, r²SCAN+rVV10's barriers have a median error of 26% against 87 measurements, which misses our mark of 20%.", "Against 26 measured adsorption energies of metal atoms, nearly all on metals, r²SCAN+rVV10's median error is 26% (0.53 eV; always guessing the measured median gives 15%), and it binds too strongly in 21. That misses our mark of 10%.", "A harder search from other starts, begun on another potential, was made for 7 random cases of this sort (1 slower one had not ended, and may do worse). It changed none of 27 barriers by over 0.03 eV, and 1 more had a value in only one of the searches. Rearranged structures are only met by chance, and it met one over 0.1 eV below the usual search's lowest in none of those cases.", "In 4 random cases at steps, one more layer with a finer k-mesh and more vacuum changed barriers by a mean of 0.02 eV (4% of their mean size) and at most 0.05 eV, and adsorption energies by a mean of 0.01 eV (1% or less of their mean size) and at most 0.01 eV. It changed one case's Ehrlich–Schwoebel barriers by more, from +0.09 to -0.06 eV by a hop, and from -0.07 to -0.16 by exchange. Wider terraces weren't tried. "], "meanings": "An adsorption energy is from the clean slab and the free atom, and is negative where the atom binds. The terrace's hop runs along the step, between the first and second rows behind the edge's own. A barrier for descending counts from the lowest site at the brink, or from the terrace's if the brink has none. An Ehrlich–Schwoebel barrier is the descent's saddle less that of the terrace's hop. In an exchange the adatom takes the place of an atom of the edge, and pushes it out to the step's foot. Exchange on the terrace and along the foot isn't covered, though on some (100) faces it is the terrace's easier move.", "energies_eV": {"barrier for hopping on the terrace": {"r²SCAN+rVV10": 0.07, "PBEsol": 0.066, "RPBE": 0.064}, "barrier for hopping along the step's foot": {"r²SCAN+rVV10": 0.308, "PBEsol": 0.323, "RPBE": 0.249}, "barrier for descending by a hop": {"r²SCAN+rVV10": 0.487, "PBEsol": 0.502, "RPBE": 0.364}, "Ehrlich–Schwoebel barrier, by a hop": {"r²SCAN+rVV10": 0.375, "PBEsol": 0.372, "RPBE": 0.21}, "barrier for descending by exchange": {"r²SCAN+rVV10": 0.312, "PBEsol": 0.339, "RPBE": 0.374}, "Ehrlich–Schwoebel barrier, by exchange": {"r²SCAN+rVV10": 0.2, "PBEsol": 0.209, "RPBE": 0.22}, "energy at the step's foot, from the terrace": {"r²SCAN+rVV10": -0.664, "PBEsol": -0.669, "RPBE": -0.423}, "adsorption energy at the step's foot": {"r²SCAN+rVV10": -4.123, "PBEsol": -3.99, "RPBE": -2.867}}, "agreement_between_methods": ["The barrier for hopping along the step's foot spans 0.074 eV among these 3 methods, or 25% of their mean size.", "The adsorption energy at the step's foot spans 1.256 eV among these 3 methods, or 34% of their mean size.", "Of descent by a hop and descent by exchange, descent by exchange is lower in r²SCAN+rVV10 and PBEsol, while the two lie within 0.02 eV in RPBE.", "They agree on the sign of each energy that more than one of them gives."], "rates_per_second": {"about": "At 25, 100, 250 and 400 °C, for crossing one copy of that saddle from the site that its barrier counts from, by transition-state theory with no tunnelling or recrossing. Every method takes r²SCAN+rVV10's prefactors, which treat the adatom alone, on a held slab, as a quantum harmonic oscillator. The prefactors haven't been checked against measurements, and an error of 0.1 eV in a barrier changes a rate 49-fold at 25 °C and 5.6-fold at 400 °C.", "hopping on the terrace": {"prefactor": "1.1e12, 1.1e12, 1.1e12, 1.1e12 (from vibrations of 1.4, 1.6 and 3.6 THz at the site, and 2.0 and 3.6 THz across the saddle)", "note": "The barrier is under 3 kT from 25 °C in r²SCAN+rVV10, PBEsol and RPBE. The motion is then no longer by separate hops, and the rate is only a scale.", "r²SCAN+rVV10": "7.5e10, 1.3e11, 2.4e11, 3.4e11", "PBEsol": "8.7e10, 1.5e11, 2.6e11, 3.7e11", "RPBE": "9.4e10, 1.6e11, 2.8e11, 3.8e11", "fastest_over_slowest": "1.3, 1.2, 1.1, 1.1"}, "hopping along the step's foot": {"prefactor": "2.2e12, 2.2e12, 2.2e12, 2.2e12 (from vibrations of 1.9, 2.7 and 3.2 THz at the site, and 2.2 and 3.4 THz across the saddle)", "r²SCAN+rVV10": "1.4e7, 1.5e8, 2.4e9, 1.1e10", "PBEsol": "7.6e6, 9.5e7, 1.7e9, 8.3e9", "RPBE": "1.4e8, 9.5e8, 8.7e9, 3.0e10", "fastest_over_slowest": "18, 10, 5.2, 3.6"}, "descending by a hop": {"prefactor": "1.2e12, 1.2e12, 1.2e12, 1.2e12 (from vibrations of 1.5, 1.7 and 3.6 THz at the site, and 2.1 and 3.6 THz across the saddle)", "r²SCAN+rVV10": "7.1e3, 3.2e5, 2.5e7, 2.7e8", "PBEsol": "4.0e3, 2.0e5, 1.8e7, 2.1e8", "RPBE": "8.5e5, 1.5e7, 3.8e8, 2.3e9", "fastest_over_slowest": "2.2e2, 73, 21, 11"}, "descending by exchange": {"prefactor": "1.1e12, 1.1e12, 1.1e12, 1.1e12 (assumed to be that for hopping on the terrace, so these rates may be tenfold off or more)", "r²SCAN+rVV10": "6.1e6, 7.0e7, 1.1e9, 5.3e9", "PBEsol": "2.1e6, 3.0e7, 6.2e8, 3.3e9", "RPBE": "5.4e5, 1.0e7, 2.8e8, 1.8e9", "fastest_over_slowest": "11, 6.9, 4, 2.9"}}, "sites_and_saddles_in_r²SCAN+rVV10": {"terrace site": {"nearest_neighbours_A": "2 Cu at 2.49, 1 Cu at 2.52", "distance_beyond_the_edge's_row_A": -3.61, "height_over_the_edge's_row_A": 2.07, "most_displaced_atom_of_the_slab": "Cu, by 0.05 Å", "adatom's_Bader_charge_e": -0.33, "adatom's_Hirshfeld_moment_muB": 0.0, "change_in_the_work_function_eV": -0.16, "atoms_around_the_adatom_A": "Au 0.00 0.00 0.00; Cu 1.30 0.27 -2.11; Cu -1.30 0.27 -2.11; Cu 0.00 -1.90 -1.65; Cu 0.00 2.37 -2.48; Cu 2.52 -1.87 -1.65; Cu -2.52 -1.87 -1.65"}, "saddle on the terrace": {"energy_over_the_terrace_site_eV": 0.07, "nearest_neighbours_A": "2 Cu at 2.45, 1 Cu at 2.80, 1 Cu at 2.90", "distance_beyond_the_edge's_row_A": -3.16, "height_over_the_edge's_row_A": 2.05, "most_displaced_atom_of_the_slab": "Cu, by 0.13 Å", "adatom's_Bader_charge_e": -0.33, "adatom's_Hirshfeld_moment_muB": 0.0, "change_in_the_work_function_eV": -0.16, "adatom's_rough_share_of_the_motion_along_the_path": 0.97, "atoms_around_the_adatom_A": "Au 0.00 0.00 0.00; Cu -0.63 0.74 -2.25; Cu 0.73 -1.52 -1.78; Cu -1.80 -1.38 -1.64; Cu 1.90 0.68 -2.08; Cu -0.58 -3.55 -1.37; Cu -3.12 0.70 -2.17; Cu 0.67 2.82 -2.58; Cu 3.22 -1.44 -1.73; Cu -0.58 -1.15 -3.89"}, "site at the brink": {"energy_over_the_terrace_site_eV": -0.042, "nearest_neighbours_A": "1 Cu at 2.48, 2 Cu at 2.51", "distance_beyond_the_edge's_row_A": -0.66, "height_over_the_edge's_row_A": 2.05, "most_displaced_atom_of_the_slab": "Cu, by 0.07 Å", "adatom's_Bader_charge_e": -0.35, "adatom's_Hirshfeld_moment_muB": 0.0, "change_in_the_work_function_eV": -0.1, "atoms_around_the_adatom_A": "Au 0.00 0.00 0.00; Cu 0.00 1.07 -2.24; Cu 1.28 -1.10 -1.85; Cu -1.29 -1.10 -1.85; Cu 2.52 1.04 -2.20; Cu -2.53 1.04 -2.20; Cu 0.00 -0.86 -3.95"}, "saddle of the descent by a hop": {"energy_over_the_terrace_site_eV": 0.445, "nearest_neighbours_A": "2 Cu at 2.43", "distance_beyond_the_edge's_row_A": 1.21, "height_over_the_edge's_row_A": 1.71, "most_displaced_atom_of_the_slab": "Cu, by 0.06 Å", "adatom's_Bader_charge_e": -0.35, "adatom's_Hirshfeld_moment_muB": 0.0, "change_in_the_work_function_eV": 0.1, "adatom's_rough_share_of_the_motion_along_the_path": 0.98, "atoms_around_the_adatom_A": "Au 0.00 0.00 0.00; Cu -1.30 0.82 -1.88; Cu 1.30 0.82 -1.88; Cu 0.00 2.93 -2.25; Cu -1.26 -1.10 -3.49; Cu 1.26 -1.10 -3.49; Cu 0.00 1.04 -3.98"}, "saddle of the descent by exchange": {"energy_over_the_terrace_site_eV": 0.27, "nearest_neighbours_A": "1 Cu at 2.45, 1 Cu at 2.48, 1 Cu at 2.59, 1 Cu at 2.66", "distance_beyond_the_edge's_row_A": -0.54, "height_over_the_edge's_row_A": 1.54, "most_displaced_atom_of_the_slab": "Cu, by 1.26 Å, with its neighbours 1 Cu at 2.25, 1 Cu at 2.35, 1 Au at 2.45, 1 Cu at 2.57, 1 Cu at 2.60 Å", "adatom's_Bader_charge_e": -0.42, "adatom's_Hirshfeld_moment_muB": 0.0, "change_in_the_work_function_eV": -0.01, "adatom's_rough_share_of_the_motion_along_the_path": 0.28, "atoms_around_the_adatom_A": "Au 0.00 0.00 0.00; Cu 0.83 -1.92 -1.27; Cu -1.06 1.35 -1.79; Cu 1.48 1.26 -1.71; Cu -2.17 -0.79 -1.32; Cu 2.88 -0.76 -1.32; Cu -1.01 -0.64 -3.45; Cu 1.47 -0.65 -3.41; Cu 0.22 3.39 -2.19; Cu -3.54 1.29 -1.75; Cu 0.23 1.52 -3.89"}, "site at the step's foot": {"energy_over_the_terrace_site_eV": -0.664, "nearest_neighbours_A": "2 Cu at 2.55, 3 Cu at 2.57", "distance_beyond_the_edge's_row_A": 2.27, "height_over_the_edge's_row_A": 0.12, "most_displaced_atom_of_the_slab": "Cu, by 0.07 Å", "adatom's_Bader_charge_e": -0.39, "adatom's_Hirshfeld_moment_muB": 0.0, "change_in_the_work_function_eV": 0.01, "atoms_around_the_adatom_A": "Au 0.00 0.00 0.00; Cu 1.31 0.25 -2.18; Cu -1.31 0.25 -2.18; Cu -1.27 2.17 -0.51; Cu 1.27 2.17 -0.51; Cu 0.00 -1.90 -1.73; Cu 0.00 2.41 -2.64; Cu 2.52 -1.88 -1.74; Cu -2.52 -1.88 -1.74"}, "saddle along the step's foot": {"energy_over_the_terrace_site_eV": -0.356, "nearest_neighbours_A": "1 Cu at 2.45, 1 Cu at 2.59, 2 Cu at 2.61", "distance_beyond_the_edge's_row_A": 2.68, "height_over_the_edge's_row_A": 0.09, "most_displaced_atom_of_the_slab": "Cu, by 0.16 Å", "adatom's_Bader_charge_e": -0.37, "adatom's_Hirshfeld_moment_muB": 0.0, "change_in_the_work_function_eV": -0.02, "adatom's_rough_share_of_the_motion_along_the_path": 0.88, "atoms_around_the_adatom_A": "Au 0.00 0.00 0.00; Cu 0.00 0.69 -2.35; Cu 0.00 2.52 -0.58; Cu 1.26 -1.47 -1.75; Cu -1.26 -1.47 -1.75; Cu 2.53 0.66 -2.19; Cu -2.53 0.66 -2.19; Cu 2.51 2.57 -0.60; Cu -2.51 2.57 -0.60; Cu 0.00 -3.60 -1.37; Cu 1.26 2.82 -2.69; Cu -1.27 2.82 -2.69; Cu 0.00 -1.15 -3.97"}}, "clean_surface": {"work_function_eV": {"r²SCAN+rVV10": 4.75, "PBEsol": 4.77, "RPBE": 4.43}}, "free_atom": {"moment_muB": {"r²SCAN+rVV10": 1.0, "PBEsol": 1.0, "RPBE": 1.0}}, "run_times": ["r²SCAN+rVV10 relaxation of a bulk metal in the DFT code (1 atoms): 8 s on 8 vCPUs (AMD EPYC).", "r²SCAN+rVV10 relaxation of a clean slab (80 atoms): 405 s on 16 vCPUs (AMD EPYC).", "search for sites and paths on the learned potential PET-MAD-S v1.6.0 (81 atoms): 282 s on 8 vCPUs (AMD EPYC).", "r²SCAN+rVV10 single points that steer the search in the DFT code, 3 runs (81 atoms): 197 to 438 s each on 16 vCPUs (Intel Xeon).", "search for sites and paths on the learned potential PET-MAD-S v1.6.0, corrected to the DFT points so far, 3 runs (81 atoms): 217 to 326 s each on 8 vCPUs (AMD EPYC).", "r²SCAN+rVV10 points that settle a minimum, and its search for lower states, in the DFT code, 4 runs (81 atoms): 601 to 1,118 s each on 16 vCPUs (AMD EPYC, Intel Xeon, Intel Xeon 6975P-C).", "r²SCAN+rVV10 points that settle a saddle, and its search for lower states, in the DFT code, 4 runs (81 atoms): 913 to 2,221 s each on 16 vCPUs (AMD EPYC 9755, Intel Xeon, Intel Xeon 6975P-C, Intel Xeon Platinum 8488C).", "r²SCAN+rVV10 single point of a clean slab, with the search for lower states, in the DFT code (80 atoms): 380 s on 16 vCPUs (AMD EPYC).", "r²SCAN+rVV10 states of a free atom in the DFT code (1 atoms): 21 s on 8 vCPUs (AMD EPYC).", "r²SCAN+rVV10 single points for the adatom's vibrations in the DFT code, 6 runs (81 atoms): 236 to 331 s each on 16 vCPUs (AMD EPYC, Intel Xeon).", "PBEsol relaxation of a bulk metal in the DFT code (1 atoms): 7 s on 8 vCPUs (AMD EPYC).", "PBEsol relaxation of a clean slab, 2 runs (80 atoms): 28 to 211 s each on 16 vCPUs (AMD EPYC).", "PBEsol single point of a clean slab, with the search for lower states, in the DFT code (80 atoms): 246 s on 16 vCPUs (AMD EPYC).", "PBEsol states of a free atom in the DFT code (1 atoms): 10 s on 8 vCPUs (AMD EPYC).", "PBEsol points that settle a minimum, and its search for lower states, in the DFT code, 3 runs (81 atoms): 238 to 281 s each on 16 vCPUs (AMD EPYC, Intel Xeon).", "PBEsol points that settle a saddle, and its search for lower states, in the DFT code, 4 runs (81 atoms): 296 to 978 s each on 16 vCPUs (AMD EPYC, Intel Xeon).", "RPBE relaxation of a bulk metal in the DFT code (1 atoms): 6 s on 8 vCPUs (AMD EPYC).", "RPBE relaxation of a clean slab, 2 runs (80 atoms): 34 to 251 s each on 16 vCPUs (AMD EPYC).", "RPBE single point of a clean slab, with the search for lower states, in the DFT code (80 atoms): 239 s on 16 vCPUs (AMD EPYC).", "RPBE states of a free atom in the DFT code (1 atoms): 9 s on 8 vCPUs (AMD EPYC).", "RPBE points that settle a minimum, and its search for lower states, in the DFT code, 3 runs (81 atoms): 494 to 707 s each on 16 vCPUs (AMD EPYC, Intel Xeon).", "RPBE points that settle a saddle, and its search for lower states, in the DFT code, 4 runs (81 atoms): 329 to 813 s each on 16 vCPUs (AMD EPYC, Intel Xeon)."]}